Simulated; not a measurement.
{"formula": "PdCrS2", "space_group": "P6_3/mmc", "property": "magnetic ordering temperature, exchange couplings and magnons", "method": {"name": "r²SCAN linear response, with a classical Monte Carlo", "program": "The DFT code and UppASD 6.0.2"}, "notes": ["The spins are turned slightly, with all the electrons free to relax, and the energy is mapped on E = −Σ J e·e over pairs of unit vectors, so a positive J favours parallel spins.", "The response is on a k-mesh of 420 points, with 172 empty bands and a smearing of 0.1 eV.", "The model leaves out anisotropy, which can hold a collinear order against a small gain.", "The Curie–Weiss temperature is much rougher than an ordering temperature, and can have the wrong sign where couplings compete.", "A coupling's neighbours are the number of such pairs that an atom of its first site has, on average.", "The remaining notes are on the crystal's structure and ground state.", "Without a U, r²SCAN can turn an insulating sulfide or selenide with moments into a metal, as r²SCAN did GaV₄S₈ in our tests, though most such metals had no gap in HSE06 either.", "r²SCAN can give a metal moments that are too large, or that the real one lacks, and can choose the wrong order."], "caution": "Some of these results are doubtful; see the notes after them.", "values": {"neel_temperature_K": null, "mean_field_temperature_K": null, "curie_weiss_temperature_K": -1100, "model_keeps_the_order": false, "magnon_bandwidth_meV": null, "mean_spins_with_what_they_induce_μB": {"Cr": 1.92}, "chief_couplings": [{"pair": "Cr–Cr", "distance_Å": 3.19, "neighbours": 4, "spins": "opposed", "J_meV": -51.7}, {"pair": "Cr–Cr", "distance_Å": 3.19, "neighbours": 2, "spins": "parallel", "J_meV": -8.2}, {"pair": "Cr–Cr", "distance_Å": 5.52, "neighbours": 4, "spins": "opposed", "J_meV": -2.2}, {"pair": "Cr–Cr", "distance_Å": 5.52, "neighbours": 2, "spins": "parallel", "J_meV": -1.2}, {"pair": "Cr–Cr", "distance_Å": 6.38, "neighbours": 2, "spins": "parallel", "J_meV": -13.3}, {"pair": "Cr–Cr", "distance_Å": 6.38, "neighbours": 4, "spins": "parallel", "J_meV": -4.2}, {"pair": "Cr–Cr", "distance_Å": 8.44, "neighbours": 4, "spins": "opposed", "J_meV": -3.3}, {"pair": "Cr–Cr", "distance_Å": 8.44, "neighbours": 4, "spins": "parallel", "J_meV": 1.5}, {"pair": "Cr–Cr", "distance_Å": 8.44, "neighbours": 4, "spins": "opposed", "J_meV": 0.0}, {"pair": "Cr–Cr", "distance_Å": 8.87, "neighbours": 4, "spins": "opposed", "J_meV": -0.7}, {"pair": "Cr–Cr", "distance_Å": 8.87, "neighbours": 4, "spins": "parallel", "J_meV": 0.5}, {"pair": "Cr–Cr", "distance_Å": 8.87, "neighbours": 4, "spins": "parallel", "J_meV": 0.1}]}, "structure": {"cell": {"a": 3.189, "c": 14.827}, "sites": [["Pd", "2a", 0, 0, 0], ["Cr", "2c", "1/3", "2/3", 0.25], ["S", "4e", 0, 0, 0.1536]], "relaxed_in": "r²SCAN", "starting_structure": "a calculated one from the Alexandria database"}, "ground_state": {"method": "r²SCAN", "program": "dft", "energy_above_hull_meV_per_atom": 216, "magnetic_order": "antiferromagnetic"}, "notes_on_the_results": {"notes": ["In this calculation it is a metal.", "All of one atom's couplings add up to: Cr +173 meV. In such a sum each counts as positive where it favours this order. The model fades them out between 7 and 14 Å, and each sum is of the faded ones, though the chief couplings are given whole. Pairs that the crystal's symmetry relates have different couplings in this order, which no Heisenberg model on a rigid lattice would give. One cause may be that the order strains the cell, so that the pairs' lengths differ from those listed by up to 0.07 Å. The couplings are therefore averaged, and then add up to: Cr +37.4 meV. In the model, parallel spins lie 161 meV per spin above this order, with the structure held.", "Cooled in UppASD, the model ends in a spiral or canted state, 42 meV per spin below this order. That gain is 69.1% of the cooled state's energy. In that state the Cr–Cr pairs at 3.19 Å that are parallel in this order have a mean cosine of −0.57, and the Cr–Cr pairs at 3.19 Å that are opposed in this order have a mean cosine of −0.46. That is for the averaged couplings. With those that were calculated, a small turn lowers this order's energy.", "In a classical Monte Carlo (UppASD) the cooled state orders at 171 K, against 468 K in mean field. Since that state isn't the collinear order that was calculated, neither of its temperatures is given as a value. Couplings from small turns may not hold so far from the calculated order, so they suggest only that turning some spins would lower it. In one direction its order has next to no stiffness, since its layers or chains are hardly coupled or since couplings cancel, and a lone layer or chain of such spins never quite orders. So the Monte Carlo's figure is only an estimate: the temperature at which the order spreads across the finite sample that was simulated, or across one of its layers. Whether and where the real crystal orders would depend on its anisotropy and on quantum fluctuations, which are left out.", "The remaining notes are on the crystal's structure and ground state.", "In its magnetic order, a distortion strains the crystal by up to 0.9% and shifts atoms by up to 0.03 Å, which is averaged out in the structure that is given."]}, "run_times": {"this_property": ["r²SCAN single point (16 atoms, 56 k-points, spin-polarised, light settings): 18 s on 4 vCPUs (AMD EPYC).", "r²SCAN single point with exchange couplings (16 atoms, 420 k-points, spin-polarised): 60 min on 16 vCPUs (AMD EPYC).", "UppASD, classical Heisenberg Monte Carlo temperature scan with the model's ground state (4 spins and 336 couplings per cell, supercells of some thousands of spins): 68 s on 16 vCPUs (AMD EPYC).", "Together these used 16 vCPU-hours."]}}